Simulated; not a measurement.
{"formula": "Sc5O6", "space_group": "C2/m", "property": "Bader charges", "method": {"name": "r²SCAN, with Bader's analysis of the density", "program": "our DFT code", "known_error": "In our tests on over 100 crystals, our DFT code's and VASP's mean charges of an element differed by 0.01 e in the median, and by about 0.3 e at most, in perchlorates, where our DFT code's match a calculation with all the electrons."}, "notes": ["A Bader charge is not an oxidation state: in a salt it's usually smaller, and in an alloy it also counts how the atoms share the space.", "Our own script averages the atoms' charges, and gives any maximum of the density on a bond between two like atoms of a non-metal or metalloid to those atoms.", "Electrons between the atoms, as in an electride, count as an atom's unless the density has a maximum there."], "structure": {"cell": {"a": 5.395, "b": 9.332, "c": 5.359, "beta": 109.36}, "sites": [["Sc", "2a", 0, 0, 0], ["Sc", "4g", 0, 0.3415, 0], ["Sc", "4h", 0, 0.1666, 0.5], ["O", "4i", 0.2396, 0, 0.7514], ["O", "8j", 0.239, 0.1736, 0.239]], "relaxed_in": "r²SCAN", "starting_structure": "a calculated one from the Alexandria database"}, "values": {"mean_charges_e": {"Sc": 1.79, "O": -1.5}, "mean_basin_volumes_Å3": {"Sc": 9.2, "O": 13.6}}, "ground_state": {"method": "r²SCAN", "program": "our DFT code", "energy_above_hull_meV_per_atom": 82, "magnetic_order": "none"}, "run_times": {"this_property": ["Our DFT code, r²SCAN single point with Bader charges (11 atoms, 9×9×9 k-mesh): 14 s on 16 vCPUs (AMD EPYC)."]}}